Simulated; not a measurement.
{"formula": "Sr3Rh4Ga2", "space_group": "C2/m", "property": "plasma frequency and Fermi velocity", "method": {"name": "r²SCAN", "program": "The DFT code and BoltzTraP2 26.3.1", "known_error": "In our tests on 28 metals, its plasma frequencies missed the measured ones by 13% in the median and were mostly too high, most of all in the magnets Fe and FeSn, at 1.7 and 2.6 times the measured."}, "notes": ["BoltzTraP2 interpolated the bands from 2393 irreducible k-points. The sums over the Fermi surface are at 300 K, without spin–orbit coupling. The plasma frequency is Drude's, unscreened. All electrons are taken to have one mean free path λ, which isn't calculated. Correlations that make electrons heavier are left out."], "values": {"plasma_frequency_eV": 2.98, "rms_fermi_velocity_1e5_m_per_s": 3.94, "resistivity_times_mean_free_path_1e-16_ohm_m2": 23.9, "lowest_plasma_frequency_eV": 2.01, "highest_plasma_frequency_eV": 3.8, "resistivity_times_mean_free_path_along_best_axis_1e-16_ohm_m2": 15.9, "resistivity_times_mean_free_path_along_worst_axis_1e-16_ohm_m2": 45.7}, "structure": {"cell": {"a": 11.089, "b": 4.166, "c": 8.801, "beta": 100.73}, "sites": [["Sr", "2a", 0, 0, 0], ["Sr", "4i", 0.3729, 0, 0.6242], ["Rh", "4i", 0.083, 0, 0.6341], ["Rh", "4i", 0.257, 0, 0.9146], ["Ga", "4i", 0.3295, 0, 0.221]], "relaxed_in": "r²SCAN", "starting_structure": "a calculated one from the Alexandria database"}, "ground_state": {"method": "r²SCAN", "program": "dft", "energy_above_hull_meV_per_atom": 32, "magnetic_order": "none"}, "notes_on_the_results": {"notes": ["The plasma frequency is 3.80 eV along b, 2.87 at 15° from [101] and 2.01 along [10−1], with a root mean square of 2.98. On their own k-mesh, these sums have 0.49 states per eV and atom at the Fermi level.", "The resistivity times λ is 15.9 × 10⁻¹⁶ Ω m² along b, 24.5 at 12° from [101] and 45.7 at 2° from [10−1], with a harmonic mean of 23.9."]}, "run_times": {"this_property": ["r²SCAN single point with band energies, 8 runs (9 atoms, 240 k-points): from 10 s (bands at 121 k-points) to 26 s (bands at 1,197 k-points) on 16 vCPUs (AMD EPYC), summing to 2.8 min.", "BoltzTraP2, band interpolation and Boltzmann transport, 4 runs (9 atoms, 6 bands): from 3 s (121 irreducible k-points) to 30 s (2,393 irreducible k-points) on 4 vCPUs (AMD EPYC), summing to 42 s.", "Together these used 47 vCPU-minutes."]}}